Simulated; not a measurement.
{"formula": "Li2MoO4", "space_group": "R-3", "property": "sound speeds, the Debye temperature, and rough estimates of the thermal conductivity", "method": {"name": "Christoffel's equation for sound, starting from the crystal as relaxed in optB88-vdW", "program": "VASP 6.6.1", "run_in": "optB88-vdW", "by_quantity": ["Debye temperature, longitudinal speed of sound, transverse speed of sound: optB88-vdW, from the elastic constants"], "in_general": "The elastic constants, from strained cells in the ground state's own method, give the speeds and the Debye temperature. Cahill's model gives the conductivity of a glass, and Slack's formula a rough one for the crystal, with no scattering calculated and the anharmonicity guessed from Poisson's ratio. In our test on 51 measured crystals, with r²SCAN's elastic constants, Slack's was typically off by a factor of 2.6, either way. The ground state's own program gives the stresses. Our own scripts fit the elastic constants to them, and apply the published formulas."}, "caution": "Some of these results are doubtful; see the notes after them.", "values": {"longitudinal_sound_speed_of_a_polycrystal_in_km/s": 4.79, "shear_sound_speed_of_a_polycrystal_in_km/s": 2.39, "Debye_mean_of_the_sound_speeds_in_km/s": 2.65, "highest_sound_speed_in_any_direction_in_km/s": 5.48, "lowest_sound_speed_in_any_direction_in_km/s": 2.12, "acoustic_impedance_of_a_polycrystal_in_MRayl": 14.5, "Debye_temperature_from_the_elastic_constants_in_K": 331, "least_lattice_thermal_conductivity_at_300_K_by_Cahill's_model_in_W/(m_K)": 0.85, "lattice_thermal_conductivity_at_300_K_by_Slack's_formula_in_W/(m_K)": 0.4}, "structure": {"cell": {"a": 14.364, "c": 9.59}, "sites": [["Li", "18f", 0.019, 0.2114, 0.4143], ["Li", "18f", 0.0228, 0.2136, 0.0846], ["Mo", "18f", 0.0189, 0.2144, 0.7495], ["O", "18f", 0.0013, 0.3284, 0.7485], ["O", "18f", 0.0874, 0.2132, 0.595], ["O", "18f", 0.089, 0.2143, 0.9033], ["O", "18f", 0.0979, 0.2093, 0.2499]], "relaxed_in": "optB88-vdW", "starting_structure": "a measured one from the Crystallography Open Database"}, "notes_on_the_results": {"notes": ["Sound, from the elastic constants by VASP's optB88-vdW: in a polycrystal 4.79 km/s lengthwise and 2.39 in shear, from a bulk modulus of 46.5 GPa, a shear modulus of 17.3 GPa and a density of 3.03 g/cm³. Its acoustic impedance is 14.5 MRayl.", "The three waves' speeds in km/s are 4.73, 2.33 and 2.12 along a; 5.48, 2.33 and 2.33 along c. Over all directions they range from 2.12 to 5.48.", "Debye temperature: 331 K, from a mean speed of 2.65 km/s, which is over the single crystal's directions and weights the slowest waves most.", "Cahill's model gives 0.85 W/(m K) at 300 K for the conductivity that its lattice would have as a glass, which is roughly the least that it could have.", "Slack's formula gives 0.45 W/(m K) at 300 K, for 42 atoms in the primitive cell and a Grüneisen parameter of 2.01, which is only guessed from Poisson's ratio, 0.33. No scattering of phonons was calculated. That is under the value for a glass, so one of the two estimates has failed here."]}, "run_times": {"this_calculation": ["The learned potential PET-OMat, finite-difference Hessian to precondition DFT's relaxation, 5 runs (42 atoms): 16 to 23 s each on 4 vCPUs (AMD EPYC), summing to 1.8 min.", "VASP, optB88-vdW relaxation in a fixed cell for the elastic constants, 5 runs (42 atoms, 32 k-points): from 5.6 min (2 steps) to 27 min (4 steps) on 32 vCPUs, summing to 94 min.", "Together these used 50 vCPU-hours."]}}